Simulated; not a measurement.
{"material": "amorphous Si₆₇La₂₀Al₁₃ oxide", "nominal_atomic_percent": {"Al": 4.59, "La": 7.05, "O": 64.73, "Si": 23.63}, "how_its_cells_were_made": "The learned potential PET-MAD-S 1.6 cooled 6 melts of about 102 atoms (starting temperature 3900 to 4100 K) at 86 to 91 K/ps, with its pressure corrected to DFT's, to 45% of their starting temperature, and then to 300 K in a few ps. VASP, in r²SCAN+rVV10 without spin, then relaxed each glass's atoms and volume at 0 K. Springs kept the hot anions from pairing. So fast a quench leaves more disorder than a real glass has, and the composition may really crystallise or unmix.", "cell": "Number 5 of 6. One cell's values scatter about the glass's.", "atoms_in_the_cell": {"Al": 5, "La": 7, "O": 66, "Si": 24}, "structure": {"method": "A learned potential's quench, last relaxed in r²SCAN+rVV10 by our DFT code.", "cubic_cell_side_angstrom": 11.195, "positions_angstrom": {"Al": [[2.25, 3.89, 1.54], [1.71, 10.42, 2.97], [4.38, 5.95, 8.4], [9.23, 11.0, 7.22], [6.04, 4.33, 6.21]], "La": [[9.79, 3.95, 0.74], [5.99, 4.72, 2.92], [1.35, 8.01, 7.92], [4.25, 9.35, 5.26], [7.5, 11.04, 10.46], [3.9, 2.59, 8.66], [8.73, 5.23, 8.62]], "O": [[7.62, 3.71, 7.06], [1.31, 6.32, 9.3], [1.15, 6.6, 2.54], [3.22, 0.77, 9.88], [9.51, 10.26, 1.63], [6.97, 5.43, 5.13], [8.43, 8.06, 9.26], [9.33, 6.17, 10.77], [5.76, 3.08, 0.78], [8.04, 1.02, 6.9], [5.33, 0.08, 4.89], [3.36, 6.37, 6.96], [6.34, 2.53, 5.36], [4.57, 4.67, 5.17], [0.81, 2.38, 4.73], [5.11, 10.1, 9.91], [9.88, 10.14, 4.21], [8.04, 1.74, 0.23], [6.19, 1.83, 9.67], [10.9, 6.23, 4.63], [3.49, 7.49, 1.84], [10.09, 7.96, 2.76], [3.3, 4.98, 2.47], [10.25, 3.62, 9.44], [7.68, 9.04, 2.99], [7.51, 1.05, 3.57], [1.35, 0.86, 2.68], [3.1, 6.76, 4.39], [10.75, 11.11, 6.41], [6.41, 9.35, 8.05], [11.08, 8.48, 5.9], [1.67, 3.6, 9.15], [3.25, 9.76, 0.37], [4.96, 0.53, 0.74], [10.35, 8.64, 11.01], [11.12, 11.16, 11.02], [5.54, 9.07, 1.54], [0.19, 3.31, 7.04], [8.95, 2.68, 5.0], [3.4, 9.84, 2.97], [1.93, 4.64, 5.51], [7.32, 7.02, 7.19], [8.68, 9.38, 6.97], [5.34, 4.63, 7.78], [7.61, 4.14, 10.45], [0.42, 1.38, 8.86], [5.1, 2.03, 3.03], [9.94, 5.43, 2.29], [3.74, 9.3, 7.63], [4.88, 7.46, 9.12], [0.69, 9.89, 8.82], [1.39, 10.09, 4.67], [5.98, 7.93, 5.1], [7.79, 8.35, 0.46], [7.96, 3.46, 2.61], [8.7, 7.42, 5.1], [10.06, 1.84, 2.84], [0.87, 9.52, 1.75], [3.6, 5.01, 9.68], [9.47, 11.08, 8.99], [2.71, 2.45, 6.73], [6.59, 6.69, 2.19], [1.53, 4.78, 0.24], [10.23, 6.51, 7.24], [3.26, 2.55, 1.15], [0.77, 3.38, 2.27]], "Si": [[2.71, 6.46, 2.81], [10.86, 9.88, 0.77], [7.88, 2.41, 6.17], [6.89, 8.2, 1.84], [6.02, 1.3, 4.2], [3.26, 5.55, 5.54], [8.63, 2.27, 3.45], [11.09, 10.02, 5.29], [10.16, 7.11, 5.76], [10.79, 6.52, 3.04], [0.26, 2.95, 8.62], [4.71, 1.99, 1.42], [4.93, 9.0, 8.67], [0.48, 2.09, 3.18], [7.75, 8.47, 7.85], [9.04, 7.73, 10.77], [1.45, 3.14, 6.0], [1.99, 5.04, 9.94], [3.92, 9.03, 1.66], [6.91, 2.76, 10.79], [4.01, 10.96, 10.79], [11.1, 11.15, 9.39], [9.27, 9.33, 2.96], [7.2, 6.99, 5.51]]}}, "density": {"method": "The volume that VASP's r²SCAN+rVV10 gave after the learned potential's quench.", "known_error": "It was 4% from the measured density (root mean square) in 45 oxide glasses and dense films.", "g_per_cm3": 3.36}, "thermal_conductivity": {"method": "Calculated by the harmonic theory of Allen and Feldman, in r²SCAN+rVV10 without spin, by our plane-wave PAW DFT code. That relaxed the cell's atoms again at its volume, to 0.003 eV/Å, and found its force constants by perturbation theory, at 500 eV and Γ. They were interpolated to 4×4×4 wavevectors, with the long-ranged forces of the Born charges. A mode's diffusivity sums its couplings to the others by the heat flux, and we gave that sum's delta function a Gaussian's standard deviation of 1.4 meV, which is four spacings of the lower half of the modes. The modes have Bose–Einstein statistics, and the structure is frozen at every temperature. Anharmonicity, the long free paths of sound waves, any electrons' heat and a film's interfaces are left out.", "known_error": "It usually reads low, and it failed its check on films. For about 55 bulk oxide glasses at room temperature, it gave a median 0.8 of the measured value, and 0.65 to 1.1 for eight in ten. About a quarter of those were measured as diffusivities, which we multiplied by our own heat capacities. For 19 oxide and nitride films the median was 0.8 too, but that range was 0.5 to 1.6, and it predicted the changes between one laboratory's films no better than assuming none. In–Zn and In–Ga–Zn oxides read 0.45 to 0.75, and no oxide of Hf or Zr could be checked. Other temperatures are nearly unchecked, and the cold values can be much lower still, as Si₃N₄'s was at 100 K.", "cautions": ["Some of these results are doubtful; see the notes after them."], "at_300_k_w_per_m_k": 0.785, "along_x_y_and_z_at_300_k_w_per_m_k": [0.746, 0.763, 0.846], "by_temperature_w_per_m_k": {"100 K": 0.41, "150 K": 0.555, "200 K": 0.657, "250 K": 0.73, "300 K": 0.785, "400 K": 0.861, "500 K": 0.908, "600 K": 0.939}, "notes_on_the_results": {"cautions": ["In this cell, some interpolated modes away from Γ are imaginary, and are left out."]}}, "dielectric_response": {"method": "Perturbation theory in r²SCAN+rVV10 by our DFT code, on a shifted 2×2×2 mesh, with the ions' part from the harmonic modes at Γ. One soft mode can dominate that part in a cell.", "known_error": "These weren't themselves checked against measurements. In 356 oxide cells both constants were a median 2% above those of a method in VASP, whose static constant erred by about 25% against measured oxides. That one was 1.6 to 1.8 times too high for five of nine films with much La or Zr, and only 0.4 to 0.6 of the four highest measured constants, those of Nb₂O₅, SrTa₂O₆, LaLuO₃ and a bismuth borate.", "electronic_dielectric_constant": 2.68, "static_dielectric_constant": 8.1, "mean_born_charges_e": {"Al": 2.69, "La": 3.92, "O": -1.8, "Si": 3.25}}, "run_times": ["r²SCAN+rVV10 relaxation, perturbation theory with a field and Allen–Feldman sums in our DFT code (102 atoms): 447 s on 16 vCPUs (AMD EPYC)."]}